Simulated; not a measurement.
{"formula": "LaZnSbO", "space_group": "P4/nmm", "property": "vacancy", "of": {"defect": "La vacancy", "charge": 0}, "method": {"name": "r²SCAN supercell, relaxed in a fixed cell", "program": "dft", "known_error": "In 25 pure metals the vacancy's energy was 0.3 eV from the measured one on average and up to 1.1 eV off, and five vacancies other than O's in compounds with a gap were 0.2 to 1.1 eV too low; no alloy or metallic compound was checked, and of magnetic compounds only two oxides, whose O vacancies were 0.3 and 0.9 eV too high."}, "notes": ["It is in a supercell of 64 atoms that repeats every 12.0 Å.", "In the compound the chemical potential of La is at most its element's, and wherever it is lower, the vacancy costs less by as much.", "This functional tends to spread holes that may really be localised, with a distortion and a deep level, and no starting structure was made to localise a single one.", "Only the neutral defect was calculated, though in a crystal with a gap a charged one may cost less.", "The values leave out spin–orbit coupling.", "The remaining notes are on the crystal's structure and ground state.", "With spin–orbit coupling a gap in r²SCAN is usually too narrow, so it needn't be nearer the real one than the gap without."], "caution": "Some of these results are doubtful; see the notes after them.", "structure": {"origin_choice": 2, "cell": {"a": 4.228, "c": 9.602}, "sites": [["La", "2c", 0.25, 0.25, 0.3796], ["Zn", "2a", 0.75, 0.25, 0], ["Sb", "2c", 0.25, 0.25, 0.8226], ["O", "2b", 0.75, 0.25, 0.5]], "relaxed_in": "r²SCAN", "starting_structure": "a calculated one from the Materials Project"}, "values": {"formation_energy_with_its_atom_put_in_its_element_eV": 6.12, "the_same_with_no_atom_moved_eV": 8.35, "element_as": "double hcp La (space group P6_3/mmc)", "change_of_net_moment_muB": null}, "ground_state": {"method": "r²SCAN", "program": "dft", "energy_above_hull_meV_per_atom": 0, "magnetic_order": "none"}, "notes_on_the_results": {"notes": ["The energy with no atom moved is rough, since it adds the gain by relaxing as found on the relaxation's coarser k-points.", "Relaxing moves the nearest atoms: 4 O by 0.30 Å outwards.", "It has no moment in this cell, where both spins share an odd number of electrons equally, though a lone vacancy would have at least one unpaired. The crystal's gap in r²SCAN is 0.20 eV, and the vacancy leaves 3.0 holes in the valence band or near it. Electrons or holes crowd the band of so small a cell, and an estimate of that, 0.20 eV, has been taken off the energy. Even so, the vacancy's energy can lie 0.5 eV from a lone one's.", "The final run's finer k-points raised the vacancy's energy by 0.10 eV, which is included. A learned potential (PET-OMat) gave DFT its first guess, and found no other low minimum by pushing the atoms around this vacancy. Two further starting structures for DFT had a new bond between two of the vacancy's anions, or one anion moved into the empty site. Those gave no clearly lower form.", "The remaining notes are on the crystal's structure and ground state.", "In r²SCAN, a gap as narrow as this crystal's is often half the real one, or less."]}, "run_times": {"this_property": ["The learned potential PET-OMat, relaxations of a supercell with a vacancy (63 atoms, 1 defect position): 38 s on 16 vCPUs (AMD EPYC).", "r²SCAN relaxation in a fixed cell, 4 runs (2×2×2 k-mesh): from 22 s (64 atoms, 5 steps) to 2.6 min (63 atoms, 15 steps) on 16 vCPUs (AMD EPYC), summing to 5.0 min.", "r²SCAN single point, 7 runs (63 atoms): from 27 s to 66 s (both of those: 2×2×2 k-mesh, spin-polarised) on 16 vCPUs (AMD EPYC), summing to 5.0 min.", "r²SCAN single point, 2 runs: 8 s (8 atoms, 64 k-points) and 40 s (63 atoms, 2×2×2 k-mesh) on 4 vCPUs.", "Together these used 2.9 vCPU-hours.", "Its runs, timed or not, include those on the perfect crystal, but not any shared ones behind its element's energy."]}}